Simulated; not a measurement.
{"formula": "Na2TiCl6", "space_group": "R-3", "property": "Bader charges", "method": {"name": "r²SCAN+rVV10, with Bader's analysis of the density", "program": "our DFT code", "known_error": "In our tests on over 100 crystals, our DFT code's and VASP's mean charges of an element differed by 0.01 e in the median, and by about 0.3 e at most, in perchlorates, where our DFT code's match a calculation with all the electrons."}, "notes": ["A Bader charge is not an oxidation state: in a salt it's usually smaller, and in an alloy it also counts how the atoms share the space.", "Our own script averages the atoms' charges, and gives any maximum of the density on a bond between two like atoms of a non-metal or metalloid to those atoms.", "The remaining notes are on the crystal's structure and ground state.", "The gap of a halide in r²SCAN+rVV10 is typically 25 to 35% too narrow, by our tests."], "structure": {"cell": {"a": 6.667, "c": 16.694}, "sites": [["Na", "6c", 0, 0, 0.3139], ["Ti", "3a", 0, 0, 0], ["Cl", "18f", -0.033, 0.27, 0.9184]], "relaxed_in": "r²SCAN+rVV10", "starting_structure": "a calculated one, made by putting other elements into a structure from the Materials Project or the Crystallography Open Database and relaxing it with the learned potential PET-OMat"}, "values": {"mean_charges_e": {"Na": 0.89, "Ti": 2.12, "Cl": -0.65}, "mean_basin_volumes_Å3": {"Na": 9.3, "Ti": 8.2, "Cl": 31.1}}, "ground_state": {"method": "r²SCAN+rVV10", "program": "our DFT code", "energy_above_hull_meV_per_atom": 15, "magnetic_order": "none"}, "notes_on_the_results": {"notes": ["The remaining notes are on the crystal's structure and ground state.", "The crystal lies 15 meV per atom above another structure of this formula, one from Alexandria in space group P2_1/c."]}, "run_times": {"this_property": ["Our DFT code, r²SCAN+rVV10 single point with Bader charges (9 atoms, 6×6×6 k-mesh): 24 s on 4 vCPUs (Intel Xeon)."]}}